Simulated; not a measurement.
{"formula": "RhSbSe", "space_group": "P2_13", "property": "point defect", "of": {"defect": "Sb vacancy"}, "method": {"name": "r²SCAN supercell at one k-point, searched from several starting structures in PBEsol, corrected for its size, and set against HSE06's band edges", "program": "VASP 6.6.1, with our DFT code for the band edges and the permittivity, and pydefect 0.10.1 for the correction", "known_error": "This sort of defect wasn't checked systematically, but donors' levels deeper than 0.1 eV were 0.4 eV from measured ones on average, and anion vacancies' 0.6 eV; formation energies were 0.5 eV off for Schottky and Frenkel pairs, nearly all in halides, and a like calculation of neutral oxygen vacancies was 0.8 eV off."}, "caution": "Some of these results are doubtful; see the notes after them.", "values": {"host_band_gap_eV": 1.19, "stable_charges": [1, 0, -1, -2], "transition_levels": [{"charges": "+1/0", "above_valence_band_eV": 0.63, "below_conduction_band_eV": 0.56}, {"charges": "0/-1", "above_valence_band_eV": 0.85, "below_conduction_band_eV": 0.34}, {"charges": "-1/-2", "above_valence_band_eV": 0.94, "below_conduction_band_eV": 0.26}], "formation_energy_with_fermi_level_at_valence_band_top_eV": {"+3": 2.7, "+2": 2.12, "+1": 2.12, "0": 2.74, "-1": 3.6, "-2": 4.54}, "formation_energy_with_fermi_level_in_mid_gap_eV": 2.71, "growth_for_these_energies": {"favours_the_defect": "most", "chemical_potentials_from_elements_at_0_K_eV": {"Sb": -1.03}, "in_equilibrium_with": ["solid Rh₃Sb₂ from our own calculations", "solid Rh₃Se₄ (structure by analogy)"]}, "opposite_growth": {"chemical_potentials_from_elements_at_0_K_eV": {"Sb": -0.13}, "in_equilibrium_with": ["solid RhSb₃ from the Materials Project", "solid Sb₂Se₃ from the Materials Project"], "adds_to_formation_energy_eV": 0.9}, "unpaired_electrons": {"+1": 0, "0": 1, "-1": null, "-2": null}}, "structure": {"cell": {"a": 6.224}, "sites": [["Rh", "4a", 0.2539, 0.2539, 0.2539], ["Sb", "4a", 0.6271, 0.6271, 0.6271], ["Se", "4a", 0.8713, 0.8713, 0.8713]], "relaxed_in": "r²SCAN", "starting_structure": "a calculated one from the Materials Project"}, "ground_state": {"method": "r²SCAN", "program": "our DFT code", "energy_above_hull_meV_per_atom": 0, "magnetic_order": "none"}, "notes_on_the_results": {"notes": ["Charges from +3 to −3 were calculated, in a supercell of 48 atoms whose images lie 10.8 Å apart. There, at one mean-value k-point, away from Γ, VASP relaxed 23 defect structures with PBEsol, and then, with r²SCAN, the best at each charge that the defect held. A relaxation stops, often at its first step in the second functional, once it is predicted to gain under 4 meV more in the first or 8 meV in the second, and that gain is counted. One that runs out of steps may have up to 50 meV left. The size correction (after Kumagai and Oba) uses a static permittivity of 25.", "Aligned by the mean electrostatic potential, HSE06's valence-band top lies 0.24 eV below r²SCAN's, and its conduction-band bottom 0.07 eV above r²SCAN's, whose gap is 0.89 eV with the supercell's settings. These values leave out spin–orbit coupling, which narrows the ground state's gap by 0.05 eV. Unless it is said below, a deep level stays put while those edges move, so its depth changes by that edge's shift.", "At a charge of 0, −1 and −2 the electron has a wide orbital made of the band's own states, so that electron's energy is counted from the conduction-band bottom, and moves with it from r²SCAN to HSE06.", "At a charge of +1, its 3 nearest Rh (at first 2.61 Å away) move about 0.1 Å outwards, and its nearest Se (at first 2.63 Å away) moves about 0.35 Å inwards. At a charge of 0, with one unpaired electron and 52% of the atoms' spin on two Rh, its 3 nearest Rh (at first 2.61 Å away) move about 0.1 Å outwards, and its nearest Se (at first 2.63 Å away) moves about 0.3 Å inwards. At a charge of −1, its 3 nearest Rh (at first 2.61 Å away) move about 0.05 Å outwards, and its nearest Se (at first 2.63 Å away) moves about 0.25 Å inwards. At a charge of −2, with one unpaired electron and 73% of the atoms' spin on three Rh, its 3 nearest Rh (at first 2.61 Å away) move about 0.05 Å outwards, and its nearest Se (at first 2.63 Å away) moves about 0.2 Å inwards.", "The following capture's numbers are only for information, and aren't settled, since a carrier has a wide orbital, which so small a cell confines. At a charge of 0 the defect can capture a hole from the valence-band top, which frees 0.63 eV. The atoms then move, by 1.2 amu^½ Å in mass-weighted distance, and give 0.06 eV to phonons, so the emission peaks at 0.56 eV. They relax too little within the cell for the phonons' energy to be told from noise, but by a classical estimate the band is 0.14 eV wide at half its height at 300 K. As it came, that energy is 19 meV, for a Huang–Rhys factor of 3.3, which is only for information. The two states' parabolas cross 1.2 eV up, which is the classical barrier to capture without light. Any error in HSE06's gap passes into these energies.", "The spin isn't settled, since with two unpaired electrons the charge of −1 lies only about 0.01 eV higher than with none; and with three unpaired electrons the charge of −2 lies only about 0.08 eV higher than with one. This method has missed carriers that trap themselves on low-spin Co in its oxides, so it may miss one on Rh here, and a level near a band edge may in truth be deeper. That near the conduction-band bottom, and at so high a charge, (−1/−2) may not lie in the gap at all, given the error of the correction for the cell's size.", "With the Fermi level at the valence-band top, the formation energy is 5.95 eV at a charge of −3. By these runs that charge is never stable, and in a larger cell the defect may not keep it.", "At a charge of +3, where it isn't stable, the last carriers may be the band's own, which only so small a cell holds near the defect. The charges 0 and −1 are stable by 0.11 eV at most, which is within this method's error, so they may not all be stable. Each charge's spin was chosen at a k-point that splits degenerate levels, and in PBEsol unless another came close there, so a higher one may be the true one.", "The remaining notes are on the crystal's structure and ground state.", "Without spin–orbit coupling, a narrow gap in r²SCAN of a compound of Sb, Te, Hg or Tl can be too wide as well as too narrow."]}, "run_times": {"this_property": ["Our DFT code, HSE06 single point with band energies (12 atoms, 54 k-points, bands at 5 k-points): 1.7 min on 16 vCPUs (AMD EPYC).", "Our DFT code, HSE06 single point (12 atoms, 54 k-points): 33 s on 16 vCPUs (AMD EPYC).", "Our DFT code, r²SCAN single point with band energies (12 atoms, 5×5×5 k-mesh, bands at 4 k-points): 10 s on 4 vCPUs (AMD EPYC).", "Our DFT code, r²SCAN DFPT Γ-point phonons, permittivity and Born charges with their ground state (12 atoms, 5×5×5 k-mesh, further k-points of its own for the field's response): 73 s on 16 vCPUs (AMD EPYC).", "pydefect, finite-size charge corrections, 31 runs: 2 to 4 s each on 4 vCPUs, summing to 79 s.", "Its runs, timed or not, include those on the perfect crystal, and any on an element, but not those behind its hull of competing phases."]}}